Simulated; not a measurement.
{"material": "amorphous As₄₈In₁₇Se₃₅", "nominal_atomic_percent": {"As": 48.0, "In": 17.0, "Se": 35.0}, "how_its_cells_were_made": "A learned potential (a NEP) cooled 6 melts of about 100 atoms (starting temperature 1200 K) at 0.7 K/ps, under 0.3 GPa, and another, PET-MAD, annealed them. VASP, in r²SCAN+rVV10 without spin, then relaxed each glass's atoms and volume at 0 K. The melts were cooled under a load, which was chosen to bring six trial glasses near their measured densities. So fast a quench leaves more disorder than a real glass has, and the composition may really crystallise or unmix.", "cell": "Number 4 of 6. One cell's values scatter about the glass's.", "atoms_in_the_cell": {"As": 49, "In": 17, "Se": 36}, "structure": {"method": "A learned potential's quench, last relaxed in r²SCAN+rVV10 by our DFT code.", "cubic_cell_side_angstrom": 14.007, "positions_angstrom": {"As": [[4.94, 3.4, 11.64], [4.81, 6.97, 4.81], [9.57, 7.19, 8.04], [12.16, 11.79, 10.46], [5.2, 13.75, 11.27], [7.16, 6.84, 7.68], [8.14, 1.87, 10.46], [7.78, 8.92, 10.45], [9.65, 7.25, 10.54], [8.03, 9.14, 7.95], [8.07, 4.07, 9.39], [4.98, 1.75, 8.47], [6.24, 7.06, 9.99], [3.25, 12.99, 3.87], [2.61, 6.34, 5.76], [13.81, 4.42, 6.53], [3.51, 12.68, 8.1], [11.74, 4.15, 7.9], [13.22, 10.29, 8.66], [5.63, 3.94, 9.29], [13.75, 1.95, 6.04], [4.43, 7.99, 2.59], [7.87, 5.67, 11.24], [0.89, 9.75, 11.96], [10.75, 8.47, 3.77], [11.48, 1.85, 6.99], [6.65, 7.45, 1.57], [2.38, 11.98, 6.05], [12.11, 4.28, 13.48], [4.83, 9.23, 5.87], [10.93, 3.97, 11.34], [6.96, 0.21, 8.78], [1.76, 3.97, 8.06], [13.01, 8.2, 11.73], [10.99, 11.47, 1.19], [3.06, 10.37, 9.06], [9.81, 11.14, 10.04], [5.7, 5.34, 0.62], [6.46, 1.59, 12.25], [2.36, 9.54, 6.12], [8.52, 8.26, 4.9], [7.59, 9.95, 3.22], [13.24, 7.84, 9.33], [1.22, 1.55, 8.02], [3.61, 1.53, 10.54], [0.96, 11.31, 10.07], [5.14, 10.16, 3.57], [12.23, 12.85, 13.48], [13.0, 4.1, 9.99]], "In": [[2.21, 4.62, 1.54], [0.62, 6.25, 12.74], [7.76, 10.85, 13.37], [11.16, 2.29, 0.95], [1.41, 1.38, 0.1], [4.04, 12.93, 13.58], [9.33, 4.94, 2.42], [0.52, 11.51, 13.94], [6.69, 1.13, 0.99], [13.64, 11.29, 4.06], [13.08, 5.84, 2.42], [9.33, 0.46, 3.38], [11.82, 0.15, 9.07], [10.19, 11.77, 5.8], [1.89, 7.67, 9.46], [5.64, 0.83, 5.7], [3.58, 9.13, 12.66]], "Se": [[3.7, 6.8, 7.86], [1.86, 3.75, 13.06], [7.94, 11.98, 4.52], [7.66, 3.94, 0.58], [6.21, 8.6, 13.38], [6.99, 1.66, 3.56], [13.04, 0.52, 1.08], [5.63, 12.4, 7.01], [3.86, 1.01, 1.21], [9.5, 12.66, 8.17], [0.22, 3.54, 2.77], [11.51, 13.54, 4.46], [11.0, 6.12, 0.64], [3.0, 10.74, 0.7], [1.1, 7.06, 1.24], [0.17, 12.63, 6.4], [11.75, 9.72, 5.62], [12.9, 10.1, 1.77], [10.43, 1.56, 11.34], [3.17, 1.13, 4.95], [8.56, 12.56, 11.5], [9.32, 0.44, 0.72], [11.77, 6.46, 4.54], [3.07, 3.97, 6.03], [7.9, 1.51, 6.94], [1.48, 9.35, 3.94], [10.07, 9.76, 13.79], [7.75, 6.15, 4.06], [6.37, 12.39, 0.93], [13.88, 1.84, 10.09], [3.06, 6.68, 11.66], [1.14, 13.23, 2.86], [4.73, 10.49, 10.72], [4.55, 4.5, 2.57], [10.7, 2.99, 3.42], [1.62, 13.51, 12.36]]}}, "density": {"method": "The volume that VASP's r²SCAN+rVV10 gave after the learned potential's quench.", "known_error": "It was about 4% under the measured density in 32 chalcogenide glasses and films.", "g_per_cm3": 5.12}, "thermal_conductivity": {"method": "Calculated by the harmonic theory of Allen and Feldman, in r²SCAN+rVV10 without spin, by our plane-wave PAW DFT code. That relaxed the cell's atoms again at its volume, to 0.003 eV/Å, and found its force constants by perturbation theory, at 300 eV and Γ. They were interpolated to 4×4×4 wavevectors, with the long-ranged forces of the Born charges. A mode's diffusivity sums its couplings to the others by the heat flux, and we gave that sum's delta function a Gaussian's standard deviation of 0.42 meV, which is four spacings of the lower half of the modes. The modes have Bose–Einstein statistics, and the structure is frozen at every temperature. Anharmonicity, the long free paths of sound waves, any electrons' heat and a film's interfaces are left out.", "known_error": "It usually reads low, and it failed its check on changes. For about 35 chalcogenide glasses and films at room temperature, it gave a median of about 0.75 of the measured value, and 0.6 to 1.15 for eight in ten. Most bulk selenides read about 0.7, as did Ge₂Sb₂Te₅, the best-measured film, while one laboratory's films and two Te-rich glasses mostly read high. It followed the changes among bulk Ge–Ga–Se glasses, but among like tellurides it did worse than assuming none. Other temperatures are unchecked, and many such glasses soften or crystallise below 600 K.", "at_300_k_w_per_m_k": 0.179, "along_x_y_and_z_at_300_k_w_per_m_k": [0.201, 0.175, 0.161], "by_temperature_w_per_m_k": {"100 K": 0.161, "150 K": 0.171, "200 K": 0.176, "250 K": 0.178, "300 K": 0.179, "400 K": 0.18, "500 K": 0.181, "600 K": 0.181}}, "dielectric_response": {"method": "Perturbation theory in r²SCAN+rVV10 by our DFT code, on one shifted k-point, with the ions' part from the harmonic modes at Γ. One soft mode can dominate that part in a cell.", "known_error": "These weren't checked against measurements, and defect levels in a quenched cell's gap can inflate them. In 99 chalcogenide cells the electronic constant was a median 6% above that of a method in VASP, and the static one 9%. In this cell, the program warned that the k-points may be too few for this response.", "electronic_dielectric_constant": 11.2, "static_dielectric_constant": 21.1, "mean_born_charges_e": {"As": 0.33, "In": 3.19, "Se": -1.95}}, "run_times": ["r²SCAN+rVV10 relaxation, perturbation theory with a field and Allen–Feldman sums in our DFT code (102 atoms): 1,025 s on 16 vCPUs (AMD EPYC)."]}